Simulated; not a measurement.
{"material": "amorphous SiO₂/largely crystalline HfO₂ with an oxide layer of 75% Li and 25% Ba", "family": "dipole layers between amorphous silica and largely crystalline hafnia", "design": {"dopant": "Li", "codopant": "Ba", "share": 25}, "added_cations_1e14_per_cm2": {"Ba": 1.81, "Li": 5.44}, "method": "Learned potentials made this structure. NEP89 quenched the two films, and PET-MAD relaxed them, and then, with every mass set to 25 u, melted the middle of the stack at 5000 K, held it at 3200 K for 4.5 ps, cooled it to 1400 K in 9 ps and then to 100 K, and relaxed it. r²SCAN at 500 eV (PAW, Γ point, dipole correction) then relaxed it for up to 12 steps, towards 0.12 eV/Å. Atoms tagged 0 stayed where the potentials put them, and those tagged 2 moved as one body. The undoped stacks' and crystalline oxides' values were calculated beforehand in the DFT code, with the same PAW files. A threshold shift is the vacuum step of a blank, which is the same stack with a layer of HfO₂, less this stack's.", "check_against_measurements": "This method missed its check: for six elements, differences between mean shifts were 0.32 V off, where 0.25 was allowed and predicting no change gives 0.44. That supports a large change's direction, and not its size. The other quantities are unchecked. No measured shift was compared for Ba. No measured shift was compared for Li.", "limits": "There is no silicon channel, gate metal or fixed charge, and the layer was put at the interface by hand. The potentials have no explicit long-range electrostatics. PET-MAD's energies favour large dipoles more than r²SCAN's do, so it probably exaggerates differences between layers. The slab's free faces can set its gap. The melt's height is fixed by an assumed volume for each oxide, which the added thickness mostly repeats.", "note": "This is one small glass. Its step scatters from glass to glass by 0.6 to 1.2 V, depending on the layer, so only the mean of many is a prediction. A state's shares are as the DFT code divides it among the atoms, and another division would give other shares.", "zero_of_the_shifts": "The blank only adds HfO₂ to HfO₂, which should shift nothing, yet its vacuum step lies 0.26 ± 0.05 V from that of the stack with no layer, for an unknown cause. So the zero of these shifts is unsure by about that much, and those from the blank were mostly more negative than the measured ones.", "threshold_shift_of_all_cells_V": {"mean": -1.077, "standard_error": 0.077, "cells": 126, "mean_from_the_stack_with_no_layer": -0.805}, "r2SCAN": {"vacuum_step_hafnia_less_silica_eV": -0.984, "slab_gap_eV": 4.143, "highest_filled_state_shares": {"O": 0.94, "Si": 0.0, "Hf": 0.04, "Li": 0.02, "Ba": 0.0}, "lowest_empty_state_shares": {"O": 0.4, "Si": 0.0, "Hf": 0.6, "Li": 0.0, "Ba": 0.0}, "threshold_shift_V": -0.032, "largest_force_left_eV_per_angstrom": 0.103, "dopants": {"Ba": {"effective_coordination_number": 5.88, "oxygen_bond_angstrom": 2.751, "share_of_its_oxygens_on_Si": 0.92, "share_of_its_oxygens_on_Hf": 0.17}, "Li": {"effective_coordination_number": 2.52, "oxygen_bond_angstrom": 1.892, "share_of_its_oxygens_on_Si": 0.79, "share_of_its_oxygens_on_Hf": 0.36}}, "Si_O_Si_bridges": 41, "oxygens_on_one_Si": 14, "O_O_bonds": 0}, "structure_from_the_learned_potentials": {"cell_angstrom": [10.5, 10.5, 28.0], "elements": "O Si O O O Si Si Si Si O O Si O O O O Si O O O O O O Si O Si O O O O O Si O O O O Si O O Si O O Si O Si Si O O O Si Si Si Si O Si Si O Si O O O Si Si O O O O O O O O O O Hf O O O Hf Hf Hf O O O Hf O O O O Hf Hf Hf Hf O Hf Hf O O O O O Hf Hf O O O Hf Hf Hf O O O O O O O Hf O O O O O O O Hf O O Hf Hf Hf O O Hf O O O O Hf O O O O O O Hf O O Li Li O Li Li O Ba Li Li Ba O", "tags": "1001110111111100000110001101011101111010101110000101000111010000011100012222111221212111111121221122212122212222111211122112121221112211221122121111111111111", "positions_angstrom": [[3.206, 10.421, 9.871], [4.524, 10.298, 5.856], [1.972, 4.996, 6.402], [3.484, 1.32, 12.346], [2.78, 2.524, 10.12], [5.931, 2.647, 11.0], [3.104, 3.962, 6.972], [0.313, 7.205, 14.524], [6.036, 8.709, 10.91], [0.835, 8.325, 10.522], [7.982, 6.547, 12.738], [0.35, 8.904, 12.027], [5.198, 1.372, 10.385], [8.668, 1.125, 12.325], [4.598, 0.019, 7.494], [3.506, 0.895, 5.193], [0.924, 6.164, 6.867], [7.426, 4.479, 6.249], [9.435, 8.549, 8.566], [1.0, 2.891, 14.901], [6.772, 9.993, 11.656], [1.912, 10.171, 6.797], [0.801, 6.593, 8.436], [9.848, 1.529, 6.2], [0.072, 5.552, 14.502], [8.098, 6.588, 11.146], [3.828, 8.836, 5.632], [8.065, 2.298, 14.637], [4.62, 3.964, 6.305], [8.758, 10.392, 16.193], [2.588, 5.065, 11.027], [10.39, 7.533, 9.416], [3.237, 8.404, 8.15], [7.315, 2.796, 10.181], [5.002, 8.098, 11.944], [4.761, 3.284, 15.158], [3.609, 1.224, 10.762], [7.57, 10.186, 7.449], [8.992, 3.658, 12.588], [2.565, 8.672, 6.676], [9.217, 9.088, 11.915], [9.697, 3.078, 6.607], [8.047, 2.483, 13.046], [7.295, 7.804, 10.467], [3.939, 4.58, 15.619], [2.15, 1.126, 6.076], [9.974, 0.565, 7.513], [9.91, 5.659, 6.483], [6.497, 2.114, 6.836], [3.346, 4.087, 10.048], [7.138, 0.727, 6.266], [8.336, 10.354, 11.393], [8.919, 4.444, 6.955], [8.658, 4.427, 8.573], [4.135, 9.626, 8.779], [7.354, 4.236, 9.456], [5.45, 9.086, 9.472], [1.053, 4.438, 15.224], [6.092, 4.233, 8.451], [0.618, 7.531, 12.932], [2.488, 2.455, 6.971], [8.942, 10.105, 8.331], [6.124, 3.7, 6.908], [1.508, 7.546, 6.193], [8.492, 1.073, 5.421], [7.218, 5.312, 10.629], [8.713, 0.173, 9.844], [9.547, 6.537, 10.401], [3.309, 4.565, 8.437], [6.03, 0.002, 5.32], [0.724, 1.404, 5.343], [4.874, 3.9, 10.808], [3.567, 2.659, 20.989], [5.317, 3.776, 21.271], [0.071, 5.186, 20.789], [5.311, 5.147, 22.74], [2.115, 6.466, 18.518], [6.84, 0.007, 18.677], [7.07, 5.162, 18.411], [7.07, 1.193, 22.38], [7.068, 10.436, 20.798], [8.838, 9.255, 19.034], [1.816, 10.397, 22.752], [3.569, 10.448, 18.664], [7.065, 7.91, 20.981], [5.213, 9.294, 19.241], [1.715, 1.196, 18.93], [0.343, 9.547, 17.138], [1.743, 8.115, 17.401], [5.24, 2.546, 17.38], [0.226, 5.368, 18.635], [1.766, 2.58, 17.497], [3.556, 5.187, 20.789], [8.378, 1.79, 16.536], [8.821, 3.775, 21.274], [8.814, 5.15, 22.741], [3.43, 1.439, 17.088], [5.302, 3.944, 19.087], [8.823, 10.397, 22.75], [5.318, 10.398, 22.754], [5.315, 9.028, 21.281], [3.714, 5.337, 18.79], [3.564, 10.435, 20.797], [3.498, 4.088, 17.15], [0.07, 2.66, 20.991], [3.561, 6.438, 22.374], [1.818, 3.777, 21.277], [10.332, 0.321, 18.669], [0.069, 10.438, 20.793], [0.064, 7.912, 20.984], [5.321, 2.34, 22.8], [1.81, 7.59, 22.804], [10.424, 1.868, 17.216], [5.257, 6.433, 18.343], [5.195, 1.287, 18.966], [3.569, 1.19, 22.38], [7.573, 6.642, 17.146], [8.919, 4.544, 19.017], [9.481, 7.984, 15.039], [1.82, 2.34, 22.807], [5.316, 7.588, 22.802], [10.276, 7.089, 17.787], [7.042, 3.62, 17.157], [7.063, 6.44, 22.37], [0.958, 10.194, 12.661], [7.06, 5.186, 20.785], [5.497, 7.733, 16.605], [8.816, 9.028, 21.277], [0.07, 1.189, 22.381], [3.686, 8.82, 17.103], [4.764, 5.941, 15.684], [8.807, 8.41, 17.066], [7.072, 2.661, 20.987], [8.811, 7.59, 22.801], [8.486, 1.288, 18.668], [0.762, 4.51, 16.838], [1.814, 9.028, 21.277], [3.563, 7.911, 20.99], [6.014, 8.118, 14.766], [1.797, 3.931, 19.126], [1.814, 5.148, 22.751], [8.819, 2.34, 22.807], [6.86, 9.026, 17.304], [0.064, 6.442, 22.374], [6.405, 2.601, 12.577], [6.48, 1.095, 16.84], [10.348, 10.027, 15.261], [8.983, 5.176, 13.508], [1.559, 7.578, 15.447], [1.621, 6.502, 11.417], [4.638, 2.093, 13.683], [1.938, 9.181, 19.169], [0.897, 2.24, 12.399], [5.146, 9.1, 13.507], [7.791, 7.964, 14.007], [5.288, 5.84, 12.932], [2.574, 4.925, 14.804]]}, "structure_after_r2SCAN": {"cell_angstrom": [10.5, 10.5, 28.0], "elements": "O Si O O O Si Si Si Si O O Si O O O O Si O O O O O O Si O Si O O O O O Si O O O O Si O O Si O O Si O Si Si O O O Si Si Si Si O Si Si O Si O O O Si Si O O O O O O O O O O Hf O O O Hf Hf Hf O O O Hf O O O O Hf Hf Hf Hf O Hf Hf O O O O O Hf Hf O O O Hf Hf Hf O O O O O O O Hf O O O O O O O Hf O O Hf Hf Hf O O Hf O O O O Hf O O O O O O Hf O O Li Li O Li Li O Ba Li Li Ba O", "tags": "1001110111111100000110001101011101111010101110000101000111010000011100012222111221212111111121221122212122212222111211122112121221112211221122121111111111111", "positions_angstrom": [[3.177, 10.4, 9.841], [4.524, 10.298, 5.856], [1.972, 4.996, 6.402], [3.465, 1.296, 12.285], [2.781, 2.492, 10.044], [5.921, 2.603, 10.95], [3.104, 3.962, 6.972], [0.345, 7.095, 14.388], [6.037, 8.682, 10.88], [0.853, 8.342, 10.467], [8.009, 6.518, 12.698], [0.371, 8.881, 11.979], [5.187, 1.336, 10.321], [8.679, 1.082, 12.304], [4.598, 0.019, 7.494], [3.506, 0.895, 5.193], [0.924, 6.164, 6.867], [7.426, 4.479, 6.249], [9.435, 8.549, 8.566], [1.026, 2.783, 14.728], [6.783, 9.952, 11.635], [1.912, 10.171, 6.797], [0.801, 6.593, 8.436], [9.848, 1.529, 6.2], [0.103, 5.444, 14.329], [8.106, 6.568, 11.111], [3.828, 8.836, 5.632], [8.113, 2.346, 14.546], [4.62, 3.964, 6.305], [8.779, 10.302, 16.016], [2.553, 4.999, 11.018], [10.393, 7.537, 9.402], [3.237, 8.404, 8.15], [7.306, 2.762, 10.131], [4.984, 8.065, 11.885], [4.806, 3.194, 15.008], [3.599, 1.205, 10.711], [7.57, 10.186, 7.449], [8.972, 3.632, 12.424], [2.565, 8.672, 6.676], [9.234, 9.051, 11.87], [9.697, 3.078, 6.607], [8.054, 2.466, 12.956], [7.292, 7.775, 10.432], [3.952, 4.461, 15.475], [2.15, 1.126, 6.076], [9.974, 0.565, 7.513], [9.91, 5.659, 6.483], [6.497, 2.114, 6.836], [3.339, 4.056, 10.031], [7.138, 0.727, 6.266], [8.343, 10.316, 11.376], [8.919, 4.444, 6.955], [8.658, 4.427, 8.573], [4.135, 9.626, 8.779], [7.353, 4.217, 9.447], [5.46, 9.091, 9.448], [1.081, 4.33, 15.054], [6.092, 4.233, 8.451], [0.651, 7.473, 12.817], [2.488, 2.455, 6.971], [8.942, 10.105, 8.331], [6.124, 3.7, 6.908], [1.508, 7.546, 6.193], [8.492, 1.073, 5.421], [7.218, 5.29, 10.616], [8.714, 0.174, 9.835], [9.553, 6.53, 10.369], [3.309, 4.565, 8.437], [6.03, 0.002, 5.32], [0.724, 1.404, 5.343], [4.863, 3.856, 10.778], [3.582, 2.527, 20.803], [5.333, 3.644, 21.084], [0.086, 5.054, 20.603], [5.326, 5.015, 22.553], [2.127, 6.339, 18.356], [6.869, -0.107, 18.499], [7.083, 5.039, 18.254], [7.085, 1.061, 22.194], [7.083, 10.304, 20.612], [8.864, 9.135, 18.856], [1.832, 10.265, 22.566], [3.588, 10.323, 18.48], [7.08, 7.778, 20.795], [5.236, 9.161, 19.05], [1.748, 1.078, 18.751], [0.358, 9.42, 16.959], [1.747, 7.986, 17.246], [5.264, 2.419, 17.222], [0.24, 5.24, 18.458], [1.79, 2.45, 17.314], [3.571, 5.055, 20.603], [8.414, 1.693, 16.397], [8.836, 3.643, 21.087], [8.829, 5.018, 22.554], [3.456, 1.304, 16.91], [5.305, 3.818, 18.908], [8.838, 10.265, 22.564], [5.333, 10.266, 22.567], [5.33, 8.896, 21.094], [3.726, 5.214, 18.611], [3.58, 10.303, 20.61], [3.489, 3.95, 16.983], [0.085, 2.528, 20.805], [3.576, 6.306, 22.188], [1.833, 3.645, 21.091], [10.37, 0.195, 18.494], [0.084, 10.306, 20.606], [0.079, 7.78, 20.798], [5.336, 2.208, 22.614], [1.825, 7.458, 22.618], [10.452, 1.745, 17.049], [5.275, 6.32, 18.228], [5.214, 1.157, 18.798], [3.584, 1.058, 22.194], [7.584, 6.525, 17.003], [8.934, 4.415, 18.839], [9.521, 7.877, 14.905], [1.836, 2.208, 22.621], [5.331, 7.456, 22.616], [10.29, 6.962, 17.619], [7.051, 3.5, 17.014], [7.078, 6.308, 22.183], [0.967, 10.161, 12.641], [7.076, 5.054, 20.599], [5.503, 7.625, 16.506], [8.831, 8.896, 21.09], [0.085, 1.057, 22.194], [3.686, 8.709, 16.95], [4.756, 5.828, 15.609], [8.831, 8.295, 16.902], [7.087, 2.529, 20.8], [8.826, 7.458, 22.615], [8.52, 1.168, 18.512], [0.779, 4.398, 16.662], [1.829, 8.896, 21.091], [3.578, 7.779, 20.804], [6.001, 7.978, 14.649], [1.808, 3.804, 18.946], [1.83, 5.016, 22.565], [8.834, 2.208, 22.621], [6.892, 8.92, 17.121], [0.079, 6.31, 22.188], [6.41, 2.536, 12.515], [6.516, 0.984, 16.683], [10.384, 9.956, 15.122], [8.986, 5.112, 13.407], [1.607, 7.424, 15.3], [1.641, 6.49, 11.351], [4.632, 2.011, 13.58], [1.936, 9.07, 18.99], [0.864, 2.206, 12.239], [5.104, 9.034, 13.466], [7.801, 7.928, 13.923], [5.334, 5.808, 12.908], [2.604, 4.809, 14.635]]}, "run_times": ["melt and quench of 2 cells with the learned potential PET-MAD, 64 runs (157 atoms): 1,957 to 4,808 s each on 4 vCPUs (AMD EPYC, Intel Xeon).", "r²SCAN relaxation, 126 runs (157 atoms): 85 to 944 s each on 16 vCPUs (AMD EPYC, Intel Xeon).", "HSE06 single point, 4 runs (157 atoms): 383 to 562 s each on 16 vCPUs (AMD EPYC)."]}